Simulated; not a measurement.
{"formula": "La2Sn5", "space_group": "Cmmm", "property": "plasma frequency and Fermi velocity", "method": {"name": "r²SCAN", "program": "The DFT code and BoltzTraP2 26.3.1", "known_error": "In our tests on 28 metals, its plasma frequencies missed the measured ones by 13% in the median and were mostly too high, most of all in the magnets Fe and FeSn, at 1.7 and 2.6 times the measured."}, "notes": ["BoltzTraP2 interpolated the bands from 15867 irreducible k-points. The sums over the Fermi surface are at 300 K, without spin–orbit coupling. The plasma frequency is Drude's, unscreened. All electrons are taken to have one mean free path λ, which isn't calculated. Correlations that make electrons heavier are left out."], "caution": "The crystal's structure or ground state is in some doubt; see the notes after the results.", "structure": {"cell": {"a": 4.639, "b": 36.476, "c": 4.716}, "sites": [["La", "4i", 0, 0.2985, 0], ["La", "4i", 0, 0.4326, 0], ["Sn", "2a", 0, 0, 0], ["Sn", "2c", 0.5, 0, 0.5], ["Sn", "4i", 0, 0.1357, 0], ["Sn", "4j", 0, 0.0727, 0.5], ["Sn", "4j", 0, 0.2234, 0.5], ["Sn", "4j", 0, 0.3638, 0.5]], "relaxed_in": "r²SCAN", "starting_structure": "a measured one from the Crystallography Open Database"}, "values": {"plasma_frequency_eV": 3.37, "rms_fermi_velocity_1e5_m_per_s": 5.81, "resistivity_times_mean_free_path_1e-16_ohm_m2": 27.5, "lowest_plasma_frequency_eV": 2.44, "highest_plasma_frequency_eV": 3.85, "resistivity_times_mean_free_path_along_best_axis_1e-16_ohm_m2": 22.2, "resistivity_times_mean_free_path_along_worst_axis_1e-16_ohm_m2": 43.1}, "ground_state": {"method": "r²SCAN", "program": "dft", "energy_above_hull_meV_per_atom": 0, "magnetic_order": "none"}, "notes_on_the_results": {"notes": ["The plasma frequency is 3.85 eV along a, 3.66 along c and 2.44 along b, with a root mean square of 3.37.", "The resistivity times λ is 22.2 × 10⁻¹⁶ Ω m² along a, 24.4 along c and 43.1 along b, with a harmonic mean of 27.5.", "The remaining notes are on the crystal's structure and ground state.", "Learned potentials relaxed some other structures of this formula and put them higher, and DFT didn't calculate them, so one may still be lower."]}, "run_times": {"this_property": ["r²SCAN single point with band energies, 25 runs (14 atoms, 140 k-points): from 16 s (bands at 51 k-points) to 7.8 min (bands at 1,439 k-points) on 16 vCPUs, summing to 62 min.", "BoltzTraP2, band interpolation and Boltzmann transport, 5 runs (14 atoms, 8 bands): from 2 s (51 irreducible k-points) to 16 s (1,943 irreducible k-points) on 4 vCPUs (AMD EPYC), summing to 30 s.", "BoltzTraP2, band interpolation and Boltzmann transport, 2 runs (14 atoms, 9 bands): 2.3 min (5,757 irreducible k-points) and 16 min (15,867 irreducible k-points) on 32 vCPUs.", "Together these used 26 vCPU-hours."]}}